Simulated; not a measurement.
{"formula": "BiRuS", "space_group": "P2_1/c", "property": "refractive index and optical absorption", "method": {"name": "r²SCAN by independent particles, moved to HSE06's gap, without excitons, local fields, phonons or spin–orbit coupling", "program": "dft", "known_error": "In our tests on 54 crystals with direct gaps over 1.2 eV, it missed the refractive index measured below the gap by 3% on average, while Abbe numbers were about a quarter too high, and absorption near the edge was often only half the measured."}, "notes": ["If p, d or f levels of Bi form a band edge, spin–orbit coupling mixes them, which can brighten a weak or forbidden transition, though not one that parity forbids.", "The onsets share the error of HSE06's gap. In our tests on 13 compounds of Ru, Rh or Os without moments, to which it gave under 2.3 eV, HSE06's gap was always wider than the measured one, by 0.35 eV on average.", "Coordinates of k are in the reciprocal axes of the conventional cell.", "The remaining notes are on the crystal's structure and ground state.", "Without spin–orbit coupling, the gap in r²SCAN of a compound of Pb, Bi or Po can be far wider than the real one, as it is in PbTe and Bi₂Te₃."], "caution": "Some of these results are doubtful; see the notes after them.", "values": {"refractive_index_at_long_wavelengths": 4.65, "electronic_permittivity": 21.6, "refractive_index_at_589_nm": 5.1, "refractive_index_at_589_nm_by_polarisation": {"along b": 4.86, "at 52° from a": 4.84, "at 30° from c": 5.61}, "birefringence_at_long_wavelengths": 0.346, "birefringence_at_589_nm": 0.765, "abbe_number": null, "onset_of_direct_absorption_at_1_per_μm_eV": 1.07, "onset_above_band_gap_eV": 0.05, "onset_of_direct_absorption_at_10_per_μm_eV": 1.23, "direct_absorption_at_589_nm_per_μm": 40, "efficiency_of_an_ideal_solar_cell_0.5_μm_thick_by_direct_absorption_percent": 30.4}, "structure": {"cell": {"a": 6.388, "b": 6.267, "c": 6.367, "beta": 111.98}, "sites": [["Bi", "4e", 0.1489, 0.1317, 0.3689], ["Ru", "4e", 0.3056, 0.52, 0.3053], ["S", "4e", 0.3571, 0.6352, 0.6742]], "relaxed_in": "r²SCAN", "starting_structure": "a guess, made by putting other elements into another crystal's structure, and relaxing or resizing it with learned potentials"}, "ground_state": {"method": "r²SCAN", "program": "dft", "energy_above_hull_meV_per_atom": 0, "magnetic_order": "none"}, "notes_on_the_results": {"notes": ["Every transition is moved up by 0.39 eV, which makes the least direct gap 1.04 eV, as in HSE06. That is also its band gap, to within 0.02 eV.", "The transition across r²SCAN's least direct gap, at a point near k = (0.4, 0.46, −0.57), is weak: its Kane energy 2|p|²/m is 0.11 eV, as a mean over polarisations. The first transition at that point whose mean Kane energy is 1 eV or more lies 0.08 eV higher.", "The polarisations' onsets lie close together: their spread, from where one reaches 1 per μm to where all do, is 0.03 eV.", "Up to 8 eV, the mean ε₂, smoothed, has a peak of 26 at 2.7 eV.", "Light of 589 nm lies above the direct gap, so the index there is the real part of a complex one, which we haven't tested and which can change fast with the wavelength. The mean index doesn't rise from 656 nm to 486, where it is 5.23 and 5.05, so it has no Abbe number.", "Sunlight (AM1.5G) offers 47.1 mA/cm² above the band gap of 1.02 eV, of which a film 500 nm thick on a mirror, with no reflection at its front, absorbs 45.3. With only the radiative loss of a perfect absorber with that gap, a film's efficiency would be 30.4%.", "Spin–orbit coupling, which is left out, narrows the least direct gap by 0.20 eV, and may move the onsets by as much."]}, "run_times": {"this_property": ["HSE06 single point with band energies (12 atoms, 72 k-points, bands at 9 k-points): 47 s on 16 vCPUs (AMD EPYC).", "r²SCAN single point with independent-particle optics, 2 runs (12 atoms, 150 k-points): 35 s (1 k-point for the optics, 38 empty bands) and 14 min (67 empty bands) on 4 vCPUs (AMD EPYC).", "Together these used 71 vCPU-minutes."]}}